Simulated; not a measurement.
{"formula": "YCo9Ge4", "space_group": "I4/mcm", "property": "orbital make-up of the electronic states", "method": {"name": "r²SCAN, with Löwdin's projections of the states", "program": "our DFT code", "known_error": "In our tests on 61 crystals, our DFT code and VASP agreed within 0.05 eV on a centre and 1 point on a share nine times in ten, but another choice of orbitals often changes a share by 10 to 60% of itself, and typically moves a centre by 0.1 eV, or by 0.3 for an early metal's d and 0.7 for a metal's p."}, "notes": ["Our DFT code projects the states on free atoms' orbitals, made orthogonal by Löwdin's method, and our own script averages over energy, so counts and shares are approximate.", "A shell's centre is the mean energy of the middle 80% of its filled states, over all its element's atoms, and its marks are the means around their 10% and 90% points. Its count includes its share of the bonds, so a formally empty shell has one too.", "Energies are from the Fermi level, and states are counted down to −12 eV, or −17 for Y 4d, Ge 4s and Ge 4p. A shell may have gaps between its marks, so its centre is a mean and needn't be a level. Weight in a distant band can pull a mark far out, and the centre too.", "Densities of states are of both spins, and are converged to about 5%, except beside narrow peaks and in dips. Those at the Fermi level are averaged over about 0.1 eV, so beside a steep edge they take in its tail.", "The rest of the states lies in shells that aren't named, such as most elements' outer s, or in no orbital, as between the atoms. Most metals' empty p shells aren't projected on, so their neighbours' counts and shares take in part of that weight.", "The d shell of Y is wide enough to take in part of the neighbours' states, so its weight in the filled states and at the Fermi level can be too high.", "The remaining notes are on the crystal's structure and ground state.", "r²SCAN puts the magnetic metals Cr, Fe and Co too low in energy beside many of their compounds, so one that has been made can seem unstable, most of all where that element is among its competing phases.", "r²SCAN can give a metal moments that are too large, or that the real one lacks, and can choose the wrong order."], "caution": "The crystal's structure or ground state is in some doubt; see the notes after the results.", "structure": {"cell": {"a": 7.798, "c": 11.93}, "sites": [["Y", "4a", 0, 0, 0.25], ["Co", "4d", 0, 0.5, 0], ["Co", "16k", 0.0649, 0.1972, 0], ["Co", "16l", 0.1237, 0.6237, 0.3225], ["Ge", "16l", 0.1718, 0.6718, 0.1295]], "relaxed_in": "r²SCAN", "starting_structure": "a guess, made by putting other elements into another crystal's structure, and relaxing or resizing it with learned potentials"}, "values": {"filled_shells": {"Y 4d": {"electrons_per_atom": 2.1, "centre_eV": -2.77, "lower_mark_eV": -8.0, "upper_mark_eV": -0.4}, "Co 3d": {"electrons_per_atom": 7.9, "centre_eV": -2.36, "lower_mark_eV": -4.5, "upper_mark_eV": -0.6}, "Ge 4s": {"electrons_per_atom": 1.4, "centre_eV": -9.75, "lower_mark_eV": -11.5, "upper_mark_eV": -4.7}, "Ge 4p": {"electrons_per_atom": 3.2, "centre_eV": -4.3, "lower_mark_eV": -6.8, "upper_mark_eV": -1.4}}, "states_at_the_fermi_level_per_eV_per_atom": 0.59, "mean_states_per_eV_per_atom_in_ranges_from_the_fermi_level": {"−1.5 to 0 eV": 1.11, "−0.3 to 0 eV": 0.85, "0 to 0.3 eV": 0.48, "0 to 1.5 eV": 0.72}, "shares_at_the_fermi_level_percent": {"Co 3d": 73, "Ge 4p": 13, "Y 4d": 6, "Ge 4s": 2, "the rest": 7}, "states_at_the_fermi_level_per_eV_per_atom_of_its_element": {"Y 4d": 0.47, "Co 3d": 0.67, "Ge 4s": 0.037, "Ge 4p": 0.26}}, "ground_state": {"method": "r²SCAN", "program": "our DFT code", "energy_above_hull_meV_per_atom": 53, "magnetic_order": "ferromagnetic", "kind_of_order_is_decided_in_this_method": false}, "notes_on_the_results": {"notes": ["Within 1.5 eV of the Fermi level the density of states, per eV and atom and averaged over about 0.1 eV, is highest (1.61) at the lower end of that range. Within 1.5 eV of the Fermi level it is lowest (0.44) at +0.25 eV.", "The remaining notes are on the crystal's structure and ground state.", "The magnetic order is undecided, since the lowest states are too close to rank with confidence."]}, "run_times": {"this_property": ["Our DFT code, r²SCAN single point with density of states (28 atoms, 6×6×6 k-mesh, 11×11×11 k-mesh for the density of states, spin-polarised): 10 min on 16 vCPUs (Intel Xeon)."]}}